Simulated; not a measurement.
{"material": "Pn-3m SiC₂N₄(100), distorted by relaxation, on Fm-3m Ag(100)", "what": "A dielectric film's permittivity, and the inverse capacitance of its ideal interface, calculated in r²SCAN+rVV10", "check_against_measurements": "The interface capacitance from this method failed its check against measurements, so it is only an ideal, abrupt interface's and shouldn't be taken for a real device's. On six measured capacitors it did worse than guessing, being about 60 m²/F too low for two of amorphous Al₂O₃, for which sapphire stood in, and from 7 too low to 9 too high for the others. The permittivities were far better than guessing, but also missed the bars that were set beforehand: the static one through a few crystals with soft modes, and the electronic one narrowly.", "cell": {"method": "Both lattices are from r²SCAN+rVV10 in VASP, and the electrode is strained to fit the film. This is the pair's smallest fit, whose faces needn't be those that would grow. The learned potential PET-MAD, with D3's dispersion, relaxed 32 placings and chose the endings and how the two lie. r²SCAN+rVV10 in our DFT code then relaxed the stack to 0.01 eV/Å, within any symmetry that it nearly had, and with the electrode's last 3 Å held where that potential left it. The DFT runs have no spin. It wasn't searched for unstable modes, and nothing tests whether the two would react.", "film": {"bulk_lattice_lengths_A": [6.639, 6.639, 6.639], "atoms": 56, "thickness_between_outer_atoms_A": 20.9, "plane_at_the_interface_before_relaxing": "1 N"}, "electrode": {"bulk_lattice_lengths_A": [4.083, 4.083, 4.083], "atoms": 25, "thickness_between_outer_atoms_A": 7.9, "plane_at_the_interface_before_relaxing": "5 Ag", "strain_in_the_plane": "+2.9% and +2.9%"}, "shortest_distance_across": "2.27 Å, from the electrode's Ag to the film's N"}, "warnings": ["Some of these results are doubtful; see the notes after them."], "with_frozen_ions": {"method": "r²SCAN+rVV10, with electrons and then holes drawn in by a charged sheet over the film. The ions are frozen.", "program": "our DFT code", "no_value": "The gate changed the filling of the film's own levels by more than our limit, which is 2% of the added carriers, with both electrons and holes. That says nothing of a real stack's leakage, since this functional's gaps are too narrow and the levels may belong to the film's cut faces."}, "bulk_crystal": {"method": "The dielectric response of the film's bulk crystal in r²SCAN+rVV10, along the film's normal, at 0 K and in a fixed cell", "program": "our DFT code", "known_error": "Against measurements, the electronic value was 5% too high on average (41 crystals). The static one was a median of 5% off (43), but up to 60% too high where a mode is soft, and over three times too high in rutile.", "why_null": "The crystal has an unstable mode at 0 K, and so no static permittivity.", "pressure_at_this_lattice_GPa": -0.1, "static_permittivity": null, "electronic_permittivity": 2.49}, "structure": {"about": "As relaxed above. The first 56 atoms are the film's.", "cell_in_the_plane_A": [[6.639, 0.0], [0.0, 6.639]], "symbols": "N C N Si N N C C N N Si N N C C N N Si N N C C N N Si N N C C N N Si N N C C N N Si N N C C N N Si N N C C N N Si N C N Ag Ag Ag Ag Ag Ag Ag Ag Ag Ag Ag Ag Ag Ag Ag Ag Ag Ag Ag Ag Ag Ag Ag Ag Ag", "positions_A": "7.50 0.03 36.33; 7.15 1.10 36.03; 6.84 2.30 35.65; 5.61 3.00 34.92; 4.14 2.34 34.56; 5.69 4.58 34.46; 3.21 1.83 33.98; 6.18 5.53 33.90; 2.31 1.30 33.41; 6.53 6.50 33.28; 0.95 0.92 32.51; 6.72 2.34 32.17; 1.46 6.84 31.05; 5.80 2.87 31.59; 2.08 5.85 30.71; 4.88 3.49 31.12; 2.63 4.86 30.31; 3.95 3.96 29.78; 3.39 2.60 29.00; 4.88 4.88 28.72; 2.98 1.65 28.39; 5.82 5.53 28.34; 2.62 0.67 27.79; 6.72 6.23 27.94; 1.43 -0.18 26.96; 7.61 0.69 25.58; 2.04 4.96 26.49; 6.84 1.54 25.20; 2.93 4.26 26.05; 6.15 2.43 24.76; 3.78 3.49 25.68; 4.63 2.99 24.30; 3.78 1.75 23.53; 4.81 4.31 23.25; 2.81 1.38 22.92; 5.54 5.21 22.91; 1.89 0.94 22.29; 6.21 6.15 22.58; 0.49 0.46 21.52; 6.24 1.83 21.09; 0.87 6.21 20.12; 5.20 2.20 20.60; 1.47 5.20 19.83; 4.15 2.61 20.17; 2.00 4.17 19.50; 3.41 3.45 18.91; 2.96 2.33 17.72; 4.49 4.62 18.35; 2.11 1.74 17.10; 5.07 5.50 17.78; 1.33 1.17 16.37; 5.66 6.44 17.27; 0.20 6.54 16.03; 1.06 5.03 16.11; 2.25 4.80 15.80; 3.38 4.53 15.47; 0.39 4.62 6.00; 6.36 2.63 7.92; 0.40 4.62 9.89; 6.33 2.62 11.91; 0.24 4.58 13.80; 1.71 1.97 6.00; 1.05 6.61 7.92; 1.70 1.96 9.91; 1.07 6.59 11.89; 1.69 1.94 13.85; 4.37 3.29 6.00; 3.71 1.30 7.92; 4.36 3.29 9.89; 3.73 1.35 11.88; 4.34 3.19 13.91; 5.70 0.64 6.00; 5.03 5.28 7.92; 5.72 0.65 9.91; 5.04 5.26 11.82; 5.76 0.63 13.90; 3.04 5.95 6.00; 2.38 3.96 7.92; 3.05 5.95 9.91; 2.35 3.95 11.91; 3.18 6.08 13.72"}, "notes_on_the_results": {"warnings": ["In the film's middle, bonds have changed by 0.01 Å rms and the spacing by −16.6%. So it is no longer quite the named crystal."]}, "run_times": ["structure search with the learned potential PET-MAD and D3 (81 atoms): 207 s on 16 vCPUs (Intel Xeon).", "r²SCAN+rVV10 relaxation of the stack in our DFT code (81 atoms): 1,094 s on 16 vCPUs (AMD EPYC).", "r²SCAN+rVV10 gating of the stack with frozen ions in our DFT code, 2 runs (81 atoms): 337 to 343 s each on 16 vCPUs (AMD EPYC).", "r²SCAN+rVV10 dielectric response of the bulk crystal in our DFT code (14 atoms): 50 s on 16 vCPUs (AMD EPYC)."]}